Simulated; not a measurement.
{"formula": "Zr2FeRu", "space_group": "Fm-3m", "property": "relaxed structure and formation energy", "method": {"name": "r²SCAN", "program": "dft", "known_error": "On magnetic metals in our tests, it missed measured formation enthalpies by 0.08 eV per atom and volumes by 2% on average. Its competing phases and elements may have used any of our builds. Put on one zero, their energies agreed within 0.13 meV per atom in nine of ten, but about one magnetic run in fifty ended in another state."}, "notes": ["A learned potential took the relaxation's first steps, and DFT finished it. No distortion of lower symmetry was looked for, except any that an order of spins or orbitals brings, so the crystal may be unstable against one.", "The hull is built from a list of measured and predicted phases of these elements, in the same method. Most of those were relaxed by a learned potential and then loosely by DFT, which in a few left the potential's cell as it was.", "In our tests the cohesive energies of 22 transition metals missed by 0.4 eV per atom on average, and a compound carries its elements' errors in proportion.", "The states at the Fermi level are averaged over about 0.1 eV.", "The formation energy is relative to ω-Zr (lower in r²SCAN than its usual form), ferromagnetic bcc Fe and hcp Ru.", "Our list of phases has no other structure of this formula, so none was compared.", "r²SCAN puts the magnetic metals Cr, Fe and Co too low in energy beside many of their compounds, so one that has been made can seem unstable, most of all where that element is among its competing phases. In our tests, the formation energies of CoSb, Co₂P, Zr₂Co, HfCo₂, FeGe, FeSi and Cr₃Si lay about 0.1 to 0.2 eV per atom above measured ones, but those of Pt's alloys with Cr or Fe (CrPt₃, FePt, FePt₃ and Fe₃Pt) lay about as far below.", "r²SCAN can give a metal moments that are too large, or that the real one lacks, and can choose the wrong order."], "caution": "Some of these results are doubtful; see the notes after them.", "values": {"formation_energy_eV_per_atom": -0.361, "energy_above_hull_meV_per_atom": 74, "cohesive_energy_eV_per_atom": 5.95, "band_gap_eV": 0.0, "states_at_fermi_level_per_eV_per_atom": 0.41, "unenhanced_sommerfeld_coefficient_mJ_per_K2_per_mol_of_atoms": 0.97, "density_g_per_cm3": 8.37, "volume_Å3_per_atom": 16.82, "magnetic_order": "antiferromagnetic", "kind_of_order_is_decided_in_this_method": true, "net_moment_μB_per_formula_unit": 0.0, "dimensions_of_bonding": 3, "is_polar": false, "nearest_neighbours_Å": {"Zr–Fe": 2.8, "Zr–Ru": 2.8}, "neighbours": {"Zr": "4 Fe at 2.80 Å, 4 Ru at 2.80 Å and 6 Zr at 3.23 Å", "Fe": "8 Zr at 2.80 Å and 6 Ru at 3.23 Å", "Ru": "8 Zr at 2.80 Å and 6 Fe at 3.23 Å"}, "lowest_mixture_of_other_formulas": [{"formula": "ZrRu", "space_group": "Pm-3m", "share_of_atoms": 0.5, "formation_energy_eV_per_atom": -0.72, "structure_is_from": "the Materials Project"}, {"formula": "ZrFe2", "space_group": "Fd-3m", "share_of_atoms": 0.375, "formation_energy_eV_per_atom": -0.199, "structure_is_from": "the Materials Project"}, {"formula": "Zr", "share_of_atoms": 0.125}], "energy_above_that_mixture_meV_per_atom": 74}, "structure": {"cell": {"a": 6.457}, "sites": [["Zr", "8c", 0.25, 0.25, 0.25], ["Fe", "4a", 0, 0, 0], ["Ru", "4b", 0.5, 0.5, 0.5]], "relaxed_in": "r²SCAN", "before_relaxation": {"source": "a calculated one from the Alexandria database", "space_group": "Fm-3m", "cell": {"a": 6.464}, "sites": [["Zr", "8c", 0.25, 0.25, 0.25], ["Fe", "4a", 0, 0, 0], ["Ru", "4b", 0.5, 0.5, 0.5]]}}, "notes_on_the_results": {"notes": ["The relaxed crystal is itself among the listed phases, one built by analogy with a form of Zr₂TcFe.", "In its magnetic order, a distortion strains the crystal by up to 0.4%, which is averaged out in the structure that is given."]}, "run_times": {"relaxation_and_ground_state": ["The learned potential PET-OMat, first guess at the structure, which DFT may not use (4 atoms): 10 s on 4 vCPUs (Intel Xeon).", "r²SCAN single point, 10 runs: from 7 s (4 atoms, 9×9×9 k-mesh, light settings) to 38 s (8 atoms, 432 k-points, spin-polarised, light settings) on 4 vCPUs (Intel Xeon), summing to 3.8 min.", "r²SCAN single point (16 atoms, 216 k-points, spin-polarised, light settings): 17 s on 16 vCPUs (Intel Xeon).", "r²SCAN relaxation, 2 runs (4 atoms, 8×8×8 k-mesh, spin-polarised): 20 s (4 steps) and 23 s (6 steps) on 4 vCPUs (Intel Xeon).", "r²SCAN relaxation, 3 runs (spin-polarised): from 8 s (4 atoms, 15×15×15 k-mesh, 5 steps) to 16 s (8 atoms, 256 k-points, 4 steps) on 16 vCPUs, summing to 37 s.", "r²SCAN single point (4 atoms, 8×8×8 k-mesh, spin-polarised, light settings): 11 s on 4 vCPUs (Intel Xeon).", "r²SCAN single point with band energies (8 atoms, 640 k-points, bands at 157 k-points, spin-polarised): 26 s on 16 vCPUs (Intel Xeon).", "Together these used 41 vCPU-minutes."]}}